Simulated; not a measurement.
{"formula": "Sr2Au2Al", "space_group": "C2/m", "property": "Bader charges", "method": {"name": "r²SCAN, with Bader's analysis of the density", "program": "our DFT code", "known_error": "In our tests on over 100 crystals, our DFT code's and VASP's mean charges of an element differed by 0.01 e in the median, and by about 0.3 e at most, in perchlorates, where our DFT code's match a calculation with all the electrons."}, "notes": ["Sites are numbered by element in the order of the structure's list, and are given only where an element's atoms differ by 0.05 e or more.", "A Bader charge is not an oxidation state: in a salt it's usually smaller, and in an alloy it also counts how the atoms share the space.", "Our own script averages the atoms' charges, and gives any maximum of the density on a bond between two like atoms of a non-metal or metalloid to those atoms.", "Electrons between the atoms, as in an electride, count as an atom's unless the density has a maximum there.", "The values leave out spin–orbit coupling."], "values": {"mean_charges_e": {"Sr": 1.34, "Au": -1.93, "Al": 1.18}, "charges_of_unlike_sites_e": {"Au1": -2.15, "Au2": -1.72}, "mean_basin_volumes_Å3": {"Sr": 21.1, "Au": 38.7, "Al": 13.8}}, "structure": {"cell": {"a": 11.918, "b": 4.513, "c": 11.349, "beta": 118.97}, "sites": [["Sr", "4i", 0.0041, 0, 0.1667], ["Sr", "4i", 0.1855, 0, 0.61], ["Au", "4i", 0.3426, 0, 0.9327], ["Au", "4i", 0.4984, 0, 0.6294], ["Al", "4i", 0.2783, 0, 0.1279]], "relaxed_in": "r²SCAN", "starting_structure": "a calculated one from the Alexandria database"}, "ground_state": {"method": "r²SCAN", "program": "our DFT code", "energy_above_hull_meV_per_atom": 36, "magnetic_order": "none"}, "run_times": {"this_property": ["Our DFT code, r²SCAN single point with Bader charges (10 atoms, 384 k-points): 34 s on 16 vCPUs (Intel Xeon)."]}}